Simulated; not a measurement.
{"formula": "Y2Al3", "space_group": "Fdd2", "property": "Bader charges", "method": {"name": "r²SCAN, with Bader's analysis of the density", "program": "our DFT code", "known_error": "In our tests on over 100 crystals, our DFT code's and VASP's mean charges of an element differed by 0.01 e in the median, and by about 0.3 e at most, in perchlorates, where our DFT code's match a calculation with all the electrons."}, "notes": ["Sites are numbered by element in the order of the structure's list, and are given only where an element's atoms differ by 0.05 e or more.", "A Bader charge is not an oxidation state: in a salt it's usually smaller, and in an alloy it also counts how the atoms share the space.", "Our own script averages the atoms' charges, and gives any maximum of the density on a bond between two like atoms of a non-metal or metalloid to those atoms.", "Electrons between the atoms, as in an electride, count as an atom's unless the density has a maximum there."], "caution": "The crystal's structure or ground state is in some doubt; see the notes after the results.", "structure": {"cell": {"a": 10.136, "b": 15.065, "c": 5.906}, "sites": [["Y", "16b", 0.0777, 0.1986, 0], ["Al", "8a", 0, 0, 0.1859], ["Al", "16b", 0.0734, 0.1207, 0.5024]], "relaxed_in": "r²SCAN", "starting_structure": "a calculated one from the Alexandria database"}, "values": {"mean_charges_e": {"Y": 1.46, "Al": -0.97}, "charges_of_unlike_sites_e": {"Al1": -0.71, "Al2": -1.11}, "mean_basin_volumes_Å3": {"Y": 17.8, "Al": 25.7}}, "ground_state": {"method": "r²SCAN", "program": "our DFT code", "energy_above_hull_meV_per_atom": 44, "magnetic_order": "ferromagnetic", "kind_of_order_is_decided_in_this_method": false}, "notes_on_the_results": {"notes": ["The remaining notes are on the crystal's structure and ground state.", "DFT often gives a metal weak moments that the real one lacks, so this one's may not be real."]}, "run_times": {"this_property": ["Our DFT code, r²SCAN single point with Bader charges (10 atoms, 448 k-points, spin-polarised): 60 s on 16 vCPUs (AMD EPYC)."]}}